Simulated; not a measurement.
{"formula": "NaEuAsS4", "space_group": "Ama2", "property": "Bader charges", "method": {"name": "r²SCAN, with Bader's analysis of the density", "program": "our DFT code", "known_error": "In our tests on over 100 crystals, our DFT code's and VASP's mean charges of an element differed by 0.01 e in the median, and by about 0.3 e at most, in perchlorates, where our DFT code's match a calculation with all the electrons."}, "notes": ["A Bader charge is not an oxidation state: in a salt it's usually smaller, and in an alloy it also counts how the atoms share the space.", "Our own script averages the atoms' charges, and gives any maximum of the density on a bond between two like atoms of a non-metal or metalloid to those atoms.", "The remaining notes are on the crystal's structure and ground state.", "r²SCAN can make the volume of a compound of divalent Eu 5% too small.", "r²SCAN puts europium's filled 4f states too high, so the real gap may be much wider than r²SCAN's.", "r²SCAN can choose the wrong magnetic order, or give one to a crystal that really has none."], "structure": {"cell": {"a": 9.979, "b": 9.964, "c": 6.784}, "sites": [["Na", "4b", 0.25, 0.1871, 0], ["Eu", "4a", 0, 0, 0.449], ["As", "4b", 0.25, 0.2836, 0.4741], ["S", "4b", 0.25, 0.0892, 0.6277], ["S", "4b", 0.25, 0.4353, 0.7102], ["S", "8c", 0.0688, 0.2847, 0.2927]], "relaxed_in": "r²SCAN", "starting_structure": "a measured one from the Crystallography Open Database"}, "values": {"mean_charges_e": {"Na": 0.87, "Eu": 1.59, "As": 1.14, "S": -0.9}, "mean_basin_volumes_Å3": {"Na": 9.8, "Eu": 20.4, "As": 14.2, "S": 31.0}}, "ground_state": {"method": "r²SCAN", "program": "our DFT code", "energy_above_hull_meV_per_atom": 14, "magnetic_order": "antiferromagnetic"}, "run_times": {"this_property": ["Our DFT code, r²SCAN single point with Bader charges (28 atoms, 128 k-points, spin-polarised): 2.3 min on 16 vCPUs (AMD EPYC)."]}}